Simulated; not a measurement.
{"formula": "La4AlSn3", "space_group": "Pmm2", "property": "magnetic moments under pressure", "method": {"name": "r²SCAN, from cells of slightly less and more volume with the shape and atoms relaxed, at 0 K", "program": "dft", "known_error": "In our tests of r²SCAN on three strongly magnetic metals, the net moment's fall with pressure was within 12% of the measured one in two of them, but three times too small in YFe₂, and in 29 crystals whose d ln m/d ln V was 1 or more, another meta-GGA found no magnetic order in half, and typically differed by a factor of two in the rest."}, "notes": ["The values leave out spin–orbit coupling."], "caution": "The crystal's structure or ground state is in some doubt; see the notes after the results.", "values": {"log_moment_slope_with_log_volume": -0.62, "hydrostatic_bulk_modulus_GPa": 57.0}, "structure": {"cell": {"a": 4.429, "b": 4.779, "c": 11.985}, "sites": [["La", "1a", 0, 0, 0], ["La", "1b", 0, 0.5, 0.4921], ["La", "1c", 0.5, 0, 0.7149], ["La", "1d", 0.5, 0.5, 0.2187], ["Al", "1a", 0, 0, 0.2817], ["Sn", "1b", 0, 0.5, 0.7711], ["Sn", "1c", 0.5, 0, 0.4287], ["Sn", "1d", 0.5, 0.5, 0.9392]], "relaxed_in": "r²SCAN", "starting_structure": "a calculated one from the Alexandria database"}, "ground_state": {"method": "r²SCAN", "program": "dft", "energy_above_hull_meV_per_atom": 39, "magnetic_order": "antiferromagnetic"}, "notes_on_the_results": {"notes": ["With 2% less and more volume (steps of 0.02 in ln V), and the shape and atoms relaxed, in the same magnetic order, the pressure changes by +1.19 and −1.09 GPa, which is a bulk modulus of 57.0 GPa. Each 1% of volume changes a by 0.33%, b by 0.35% and c by 0.32%.", "The integral of the spin density's size, which is 0.25 μB per atom, changes by +1.19% when squeezed and by −1.30% when stretched, so d ln m/d ln V is −0.62.", "The remaining notes are on the crystal's structure and ground state.", "DFT often gives a metal weak moments that the real one lacks, so this one's may not be real."]}, "run_times": {"this_property": ["r²SCAN relaxation in a fixed cell, 6 runs (16 atoms, 216 k-points, spin-polarised): from 43 s (1 step) to 3.2 min (4 steps) on 16 vCPUs, summing to 11 min."]}}